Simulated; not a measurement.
{"formula": "CaAg4", "space_group": "I4/m", "property": "optical response and colour of a metal", "method": {"name": "r²SCAN", "program": "dft", "known_error": "In our tests on 21 metals, its reflectance near 633 nm missed the measured one by 4 percentage points in the median, but by 19 to 28 in copper, TiN and AuAl₂, and in an earlier test by 38 in VN."}, "notes": ["The spectrum is that of independent particles, without local fields or spin–orbit coupling. The free electrons' damping isn't calculated, but taken as 0.1 eV. The transitions between bands are smeared by 0.1 eV, and their lifetimes, which would smooth peaks and dips, are left out.", "A reflectance is a flat surface's at normal incidence, and the colour is that of its mirror reflection in daylight. They and ε are means over polarisations. The film is free-standing and has that mean ε, and the sunlight is AM1.5G. The sphere is far smaller than the wavelength, and a value for a range is a mean over photon energy.", "r²SCAN puts the filled d bands of Ag too high, so any transitions from them begin too low, in a true metal by some tenths of an eV.", "The lowest plasmon is taken as the first energy at which ε₁ rises through zero with an ε₂ under 2, or under 5 if that zero is sharp. The strongest peak of energy loss can lie far higher. Over 8 eV ε₁ often grazes zero, so the plasmon can be many eV wide, and another zero could have counted. Its energy hasn't been tested against measurement."], "values": {"unscreened_plasma_energy_of_free_electrons_eV": 6.22, "least_unscreened_plasma_energy_over_polarisations_eV": 6.15, "polarisation_of_plasmon_and_onset": "none, as they are those of the mean ε", "lowest_plasmon_eV": 8.58, "interband_onset_eV": null, "reflectance_percent": {"450 nm": 69, "550 nm": 75, "633 nm": 76, "650 nm": 76}, "permittivity_at_633_nm": {"ε1": -15, "ε2": 12}, "interband_ε2": {"0.5 eV": 33, "0.75 eV": 24, "1 eV": 28, "1.25 eV": 24, "1.5 eV": 23, "2 eV": 10, "3 eV": 3.4, "5 eV": 3.8}, "plasmonic_quality_−ε1/ε2_at_633_nm": 1.3, "colour_CIELAB": {"L*": 89, "a*": -2, "b*": 5, "C*": 6}, "sunlight_absorbed_by_an_opaque_piece_percent": 26, "daylight_through_a_10_nm_film_percent": 38, "width_of_hyperbolic_range_eV": 0.0, "absorption_of_a_small_sphere_in_water_um2_per_um3": {"400 to 700 nm": 35, "700 to 1350 nm": 4.1}, "mean_interband_ε2_from_800_to_2500_nm": 25}, "structure": {"cell": {"a": 6.652, "c": 4.436}, "sites": [["Ca", "2a", 0, 0, 0], ["Ag", "8h", 0.1949, 0.4179, 0]], "relaxed_in": "r²SCAN", "starting_structure": "a calculated one from the Alexandria database"}, "ground_state": {"method": "r²SCAN", "program": "dft", "energy_above_hull_meV_per_atom": 45, "magnetic_order": "none"}, "notes_on_the_results": {"notes": ["The free electrons' plasma energy is 6.22 eV (6.3 across c and 6.2 along c). The mean ε₁ first rises through zero at 4.94 eV, but with an ε₂ of 3.8 that is too damped to count as a plasmon. With such a loss a zero counts only if its width is under a fifth of its energy, and this one's width is 3.97 eV. The lowest zero that is sharp, or has little loss, is the plasmon at 8.58 eV.", "Up to 8 eV, the mean ε₂ of the transitions between bands has a local peak of 4.1 at 4.3 eV. It is already over 1 at 0.3 eV, the lowest energy that is looked at, so no onset is given. A clear window, in which it stays under 1 just above the plasmon, is looked for only where the plasmon lies under 5 eV.", "Between 0.5 and 5 eV, a small sphere of it in water absorbs with its most prominent peak at 3.21 eV, where its cross-section for each volume is 101 μm² per μm³ and ε is −3.4 + 3.0i for the polarisation that absorbs most. The sphere's plasmon needs ε₁ near −3.5 and a small ε₂.", "From 6.42 eV to 7.31 eV, ε₁ is negative for one polarisation and positive for another, and that is the widest of several such stretches. But to count as hyperbolic it has to be larger in size than ε₂ in both, and no such range is 0.05 eV wide. Within that stretch it comes nearest at 6.66 eV, where ε is −0.32 + 2.6i across c and 0.34 + 2.7i along c."]}, "run_times": {"this_property": ["r²SCAN single point with independent-particle optics (5 atoms, 640 k-points, 320-point k-mesh for the optics, 79 bands, k·p interpolation between the k-points): 35 s on 4 vCPUs (AMD EPYC)."]}}